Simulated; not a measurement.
{"material": "amorphous SiO₂/largely crystalline HfO₂ with an oxide layer of 50% Al and 50% Dy, at 3.6×10¹⁴ cations/cm²", "family": "thinner and thicker dipole layers between amorphous silica and largely crystalline hafnia", "design": {"dopant": "Al", "codopant": "Dy", "share": 50, "cations": 4}, "added_cations_1e14_per_cm2": {"Al": 1.81, "Dy": 1.81}, "method": "Learned potentials made this structure. NEP89 quenched the two films, and PET-MAD relaxed them, and then, with every mass set to 25 u, melted the middle of the stack at 5000 K, held it at 3200 K for 4.5 ps, cooled it to 1400 K in 9 ps and then to 100 K, and relaxed it. r²SCAN in our DFT code at 500 eV (PAW, Γ point, dipole correction) then relaxed it for up to 12 steps, towards 0.12 eV/Å. Atoms tagged 0 stayed where the potentials put them, and those tagged 2 moved as one body. The undoped stacks' and crystalline oxides' values were calculated beforehand in our DFT code, with the same PAW files. A threshold shift is the vacuum step of a blank, which is the same stack with a layer of HfO₂, less this stack's. The learned potential is poor for open 4f shells, so it melted Y in place of Dy, and only the DFT relaxation tells the two apart. There Dy is trivalent, with its 4f electrons held in the core, so their levels are left out of the gap. The blank's layer has as many cations as this one. What HSE06 adds to the blank is taken from a blank with eight. No cell was tested for whether bonds still join the silica to the hafnia.", "check_against_measurements": "At this dose the method failed its check. With La, Al and Y, mean shifts from the blank were 0.165 V off, where predicting no shift gives 0.166, though the three came out in the measured order. From the stack with no layer, which wasn't the check's zero, they were 0.05 V off. The measured values were interpolated or scaled from other doses, and the other elements and quantities are unchecked at this one. Measured with Al alone, in other stacks: +40 mV for each 10¹⁴/cm² (Suarez-Segovia et al., IEEE Electron Device Letters), and +0.12 V for 0.56 nm of its oxide (Zheng et al., IEEE Transactions on Electron Devices, 2022). Measured with Dy alone, in other stacks: about −0.25 V from a 1 nm cap, of which an unknown share reached the interface (Van Elshocht et al., Journal of Vacuum Science and Technology B 27, 209, 2009).", "limits": "There is no silicon channel, gate metal or fixed charge, and the layer was put at the interface by hand. The potentials have no explicit long-range electrostatics. PET-MAD's energies favour large dipoles more than r²SCAN's do, so it probably exaggerates differences between layers. The slab's free faces can set its gap. The melt's height is fixed by an assumed volume for each oxide, which the added thickness mostly repeats.", "note": "This is one small glass. Its step scatters from glass to glass by 0.6 to 1.2 V, depending on the layer, so only the mean of many is a prediction. A state's shares are as our DFT code divides it among the atoms, and another division would give other shares.", "caution": "Some of these results are doubtful; see the notes after them.", "zero_of_the_shifts": "The blank only adds HfO₂ to HfO₂, which should shift nothing, yet its vacuum step lies 0.21 ± 0.05 V from that of the stack with no layer, for an unknown cause. So the zero of these shifts is unsure by about that much, and those from the blank were mostly more negative than the measured ones. This layer's mean shift is negative from the blank and positive from the stack with no layer, so the calculation doesn't show which way it moves a threshold.", "threshold_shift_of_all_cells_V": {"mean": -0.112, "standard_error": 0.088, "cells": 124, "mean_from_the_stack_with_no_layer": 0.103}, "r2SCAN": {"vacuum_step_hafnia_less_silica_eV": 0.021, "slab_gap_eV": 3.081, "highest_filled_state_shares": {"Si": 0.0, "O": 0.95, "Hf": 0.05, "Dy": 0.0, "Al": 0.0}, "lowest_empty_state_shares": {"Si": 0.46, "O": 0.54, "Hf": 0.0, "Dy": 0.0, "Al": 0.0}, "threshold_shift_V": -0.623, "largest_force_left_eV_per_angstrom": 0.111, "dopants": {"Al": {"effective_coordination_number": 3.95, "oxygen_bond_angstrom": 1.75, "share_of_its_oxygens_on_Si": 0.71, "share_of_its_oxygens_on_Hf": 0.43}, "Dy": {"effective_coordination_number": 5.05, "oxygen_bond_angstrom": 2.217, "share_of_its_oxygens_on_Si": 0.38, "share_of_its_oxygens_on_Hf": 0.62}}, "Si_O_Si_bridges": 43, "oxygens_on_one_Si": 9, "O_O_bonds": 0}, "structure_from_the_learned_potentials": {"cell_angstrom": [10.5, 10.5, 28.0], "elements": "Si Si O O O O O Si O O Si O O O Si O O O Si O O Si Si O O O O Si O O O O Si O Si O Si O Si O O O O O Si O Si Si Si O O Si Si O O O O O O Si O O O O O Si O Si Si O Si O O O O Hf O Hf Hf Hf O O O O O O Hf Hf Hf O O O Hf Hf Hf O O O O O Hf O O O O Hf Hf O O Hf O Hf O O O Hf Hf O O O Hf Hf O O Hf O Hf Hf O Hf O Hf O O O O O O O O O O O O O Dy O O O O Dy O Al Al", "tags": "0001110101000000110010010001101100011110110111111000000001011011000101102221221221121121121221121121222211112222121212121211112221221111111122221111111111", "positions_angstrom": [[7.484, 8.54, 6.313], [7.099, 0.85, 6.302], [1.597, 6.34, 5.971], [8.314, 0.14, 11.765], [5.691, 4.06, 12.187], [5.673, 6.591, 11.784], [4.735, 9.194, 8.98], [2.637, 9.016, 12.017], [6.748, 2.186, 5.435], [9.848, 2.568, 11.505], [2.865, 2.581, 6.438], [6.34, 3.605, 7.546], [8.898, 7.745, 6.36], [1.711, 3.65, 6.001], [1.023, 4.974, 6.612], [5.766, 0.5, 7.201], [0.283, 5.574, 12.486], [8.038, 5.468, 12.03], [5.43, 6.338, 6.077], [4.28, 2.982, 5.798], [9.292, 4.027, 13.912], [6.027, 9.98, 8.452], [9.657, 0.68, 8.132], [10.051, 4.591, 9.891], [5.428, 6.012, 7.692], [2.886, 7.628, 7.928], [1.308, 4.886, 8.214], [4.962, 2.63, 12.022], [1.488, 6.366, 10.381], [9.919, 5.189, 6.421], [6.806, 0.091, 9.713], [9.044, 6.703, 14.047], [6.574, 5.019, 8.329], [10.076, 2.051, 8.926], [5.82, 3.424, 6.005], [1.664, 2.923, 10.292], [4.408, 6.779, 12.826], [3.576, 2.53, 12.76], [1.574, 6.393, 12.004], [6.456, 7.503, 5.647], [6.124, 1.573, 12.374], [1.429, 7.956, 12.509], [7.07, 8.876, 7.861], [3.081, 5.904, 12.384], [6.531, 5.243, 11.477], [6.5, 4.856, 9.907], [9.275, 5.398, 13.144], [7.354, 0.684, 13.015], [8.142, 9.85, 10.345], [3.097, 2.569, 8.037], [2.08, 8.963, 5.842], [1.762, 10.338, 6.672], [2.645, 7.499, 6.323], [8.332, 1.097, 7.322], [2.472, 10.2, 8.116], [7.482, 9.965, 5.501], [10.321, 6.966, 8.371], [2.63, 8.896, 10.378], [4.007, 6.961, 5.634], [0.496, 5.778, 9.287], [2.423, 10.493, 12.516], [2.395, 1.121, 5.917], [9.376, 10.098, 9.291], [4.413, 2.529, 10.363], [0.201, 0.15, 7.001], [9.241, 6.435, 7.25], [7.943, 5.784, 7.941], [10.458, 3.027, 10.145], [3.154, 8.936, 8.85], [8.058, 8.325, 10.788], [3.048, 2.672, 9.605], [5.884, 4.93, 5.349], [5.498, 4.197, 20.635], [5.501, 7.697, 20.628], [8.026, 0.704, 20.829], [0.198, 7.857, 18.473], [8.023, 7.702, 20.826], [4.242, 0.697, 22.212], [5.624, 0.687, 18.399], [9.492, 4.2, 22.224], [2.772, 7.694, 20.819], [1.372, 4.039, 16.893], [1.35, 2.402, 19.062], [0.251, 0.71, 20.63], [1.211, 1.057, 16.933], [1.36, 5.962, 18.847], [4.243, 4.195, 22.217], [10.353, 0.914, 18.497], [2.434, 5.809, 16.856], [5.532, 2.449, 22.592], [9.296, 2.687, 18.388], [0.248, 4.197, 20.641], [9.492, 7.7, 22.213], [5.548, 5.778, 16.077], [0.258, 4.122, 18.571], [3.092, 2.443, 22.646], [1.767, 7.854, 17.143], [6.67, 0.226, 16.863], [0.284, 9.452, 22.575], [4.281, 9.293, 18.019], [1.66, 9.448, 21.108], [0.25, 7.696, 20.63], [2.776, 0.7, 20.821], [3.093, 9.445, 22.633], [9.231, 5.358, 18.321], [8.012, 9.285, 17.278], [7.588, 4.204, 18.328], [4.255, 6.571, 17.428], [8.342, 5.955, 22.645], [9.495, 0.701, 22.215], [5.503, 0.707, 20.633], [1.656, 2.447, 21.12], [3.139, 1.451, 15.16], [5.531, 9.448, 22.579], [9.288, 0.33, 16.718], [6.908, 5.95, 21.117], [2.516, 9.86, 17.168], [8.023, 4.2, 20.838], [3.8, 1.292, 17.814], [3.093, 5.95, 22.643], [5.504, 7.706, 18.515], [6.91, 9.452, 21.116], [1.402, 9.621, 18.862], [9.637, 9.339, 14.122], [10.411, 0.338, 15.089], [6.636, 2.417, 18.95], [4.241, 7.695, 22.207], [1.656, 5.944, 21.12], [8.345, 9.451, 22.644], [2.844, 2.575, 16.674], [0.282, 5.952, 22.591], [6.908, 2.451, 21.122], [9.372, 9.491, 18.825], [8.52, 1.449, 13.887], [6.734, 9.365, 18.994], [6.619, 7.595, 16.829], [6.624, 5.911, 19.012], [1.875, 6.166, 15.085], [9.571, 7.902, 16.821], [1.506, 9.622, 15.344], [8.344, 2.45, 22.651], [5.532, 5.949, 22.584], [0.284, 2.447, 22.594], [2.772, 4.196, 20.835], [0.735, 1.797, 13.861], [8.016, 8.346, 12.949], [3.982, 8.338, 12.649], [6.907, 4.47, 16.525], [6.772, 9.878, 13.713], [5.031, 6.389, 14.266], [0.398, 7.691, 15.01], [3.942, 4.336, 16.36], [2.505, 1.406, 13.542], [9.738, 2.531, 13.213]]}, "structure_after_r2SCAN": {"cell_angstrom": [10.5, 10.5, 28.0], "elements": "Si Si O O O O O Si O O Si O O O Si O O O Si O O Si Si O O O O Si O O O O Si O Si O Si O Si O O O O O Si O Si Si Si O O Si Si O O O O O O Si O O O O O Si O Si Si O Si O O O O Hf O Hf Hf Hf O O O O O O Hf Hf Hf O O O Hf Hf Hf O O O O O Hf O O O O Hf Hf O O Hf O Hf O O O Hf Hf O O O Hf Hf O O Hf O Hf Hf O Hf O Hf O O O O O O O O O O O O O Dy O O O O Dy O Al Al", "tags": "0001110101000000110010010001101100011110110111111000000001011011000101102221221221121121121221121121222211112222121212121211112221221111111122221111111111", "positions_angstrom": [[7.484, 8.54, 6.313], [7.099, 0.85, 6.302], [1.597, 6.34, 5.971], [8.194, 0.096, 11.787], [5.561, 3.966, 12.16], [5.647, 6.5, 11.939], [4.735, 9.194, 8.98], [2.577, 8.962, 12.018], [6.748, 2.186, 5.435], [9.736, 2.562, 11.484], [2.865, 2.581, 6.438], [6.34, 3.605, 7.546], [8.898, 7.745, 6.36], [1.711, 3.65, 6.001], [1.023, 4.974, 6.612], [5.766, 0.5, 7.201], [0.16, 5.565, 12.468], [7.971, 5.257, 11.979], [5.43, 6.338, 6.077], [4.28, 2.982, 5.798], [9.265, 3.946, 13.926], [6.027, 9.98, 8.452], [9.657, 0.68, 8.132], [10.005, 4.582, 9.854], [5.428, 6.012, 7.692], [2.886, 7.628, 7.928], [1.308, 4.886, 8.214], [4.807, 2.54, 12.048], [1.448, 6.328, 10.396], [9.919, 5.189, 6.421], [6.805, 0.112, 9.692], [8.805, 6.596, 13.993], [6.574, 5.019, 8.329], [10.076, 2.051, 8.926], [5.82, 3.424, 6.005], [1.602, 2.916, 10.287], [4.286, 6.688, 12.88], [3.424, 2.451, 12.795], [1.473, 6.366, 12.025], [6.456, 7.503, 5.647], [5.964, 1.472, 12.366], [1.354, 7.931, 12.477], [7.07, 8.876, 7.861], [2.967, 5.828, 12.402], [6.441, 5.141, 11.497], [6.404, 4.874, 9.9], [9.17, 5.3, 13.129], [7.186, 0.597, 13.018], [8.116, 9.844, 10.342], [3.097, 2.569, 8.037], [2.08, 8.963, 5.842], [1.762, 10.338, 6.672], [2.645, 7.499, 6.323], [8.332, 1.097, 7.322], [2.472, 10.2, 8.116], [7.482, 9.965, 5.501], [10.321, 6.966, 8.371], [2.618, 8.883, 10.37], [4.007, 6.961, 5.634], [0.474, 5.763, 9.286], [2.374, 10.433, 12.536], [2.395, 1.121, 5.917], [9.365, 10.115, 9.306], [4.314, 2.436, 10.389], [0.201, 0.15, 7.001], [9.241, 6.435, 7.25], [7.943, 5.784, 7.941], [10.404, 3.028, 10.153], [3.154, 8.936, 8.85], [8.005, 8.308, 10.728], [2.977, 2.631, 9.605], [5.884, 4.93, 5.349], [4.695, 4.013, 20.718], [4.697, 7.513, 20.711], [7.223, 0.52, 20.912], [-0.53, 7.67, 18.542], [7.22, 7.518, 20.909], [3.439, 0.513, 22.295], [4.948, 0.499, 18.493], [8.688, 4.015, 22.307], [1.969, 7.51, 20.902], [0.751, 3.9, 16.996], [0.601, 2.216, 19.138], [-0.552, 0.526, 20.714], [0.605, 0.956, 16.969], [0.642, 5.79, 18.948], [3.44, 4.011, 22.3], [9.661, 0.744, 18.529], [1.824, 5.671, 16.995], [4.728, 2.265, 22.675], [8.589, 2.507, 18.412], [-0.556, 4.013, 20.724], [8.689, 7.516, 22.296], [4.963, 5.621, 16.209], [-0.438, 3.957, 18.639], [2.289, 2.259, 22.73], [1.083, 7.688, 17.276], [6.034, 0.093, 16.951], [-0.52, 9.268, 22.658], [3.628, 9.144, 18.169], [0.857, 9.264, 21.191], [-0.554, 7.512, 20.713], [1.973, 0.516, 20.904], [2.29, 9.261, 22.716], [8.53, 5.196, 18.43], [7.348, 9.138, 17.304], [6.906, 4.009, 18.434], [3.61, 6.51, 17.469], [7.539, 5.771, 22.728], [8.692, 0.517, 22.298], [4.699, 0.523, 20.716], [0.853, 2.263, 21.204], [2.723, 1.504, 15.22], [4.728, 9.264, 22.662], [8.754, 0.092, 16.682], [6.105, 5.766, 21.2], [1.89, 9.727, 17.357], [7.22, 4.016, 20.921], [3.117, 1.097, 17.909], [2.29, 5.766, 22.726], [4.859, 7.543, 18.616], [6.107, 9.268, 21.199], [0.658, 9.481, 18.95], [9.375, 9.238, 14.075], [10.013, 0.255, 15.129], [5.913, 2.242, 19.038], [3.437, 7.51, 22.29], [0.852, 5.76, 21.203], [7.541, 9.267, 22.727], [2.247, 2.46, 16.775], [-0.521, 5.768, 22.674], [6.104, 2.267, 21.206], [8.647, 9.323, 18.867], [8.311, 1.407, 13.9], [6.046, 9.206, 19.071], [6.013, 7.448, 16.939], [5.874, 5.708, 19.072], [1.42, 6.052, 15.19], [8.942, 7.74, 16.841], [1.114, 9.519, 15.46], [7.541, 2.266, 22.734], [4.728, 5.765, 22.667], [-0.52, 2.263, 22.677], [1.969, 4.012, 20.918], [0.491, 1.593, 13.815], [7.808, 8.235, 12.882], [3.914, 8.252, 12.64], [6.294, 4.288, 16.613], [6.606, 9.782, 13.695], [4.743, 6.262, 14.356], [-0.036, 7.617, 15.175], [3.358, 4.216, 16.55], [2.284, 1.345, 13.558], [9.576, 2.434, 13.188]]}, "notes_on_the_results": {"known_limit": "Where our DFT code holds a lanthanide's 4f shell in the core, it uses pslibrary's PAW files with an added f projector. That projector was set by agreement with VASP, so a repeat in VASP isn't wholly independent. "}, "run_times": ["melt and quench of 2 cells with the learned potential PET-MAD, 64 runs (154 atoms): 1,965 to 4,939 s each on 4 vCPUs (AMD EPYC, Intel Xeon).", "r²SCAN relaxation in our DFT code, 126 runs (154 atoms): 100 to 594 s each on 16 vCPUs (AMD EPYC, Intel Xeon).", "HSE06 single point in our DFT code, 4 runs (154 atoms): 413 to 609 s each on 16 vCPUs (AMD EPYC)."]}